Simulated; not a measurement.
{"material": "amorphous Hf₀.₇B₀.₃O₁.₈₅ on GaP", "family": "amorphous insulators on silicon, germanium and other cubic channels", "design": {"channel": "GaP", "host": "Hf", "guest": "B", "share": 0.3, "nitrogen": 0}, "what": "one cell of amorphous Hf₀.₇B₀.₃O₁.₈₅", "formula": "Hf28B12O74", "method": "Quenched from the melt with the learned potential PET-MAD, which also gave the vibrations, and relaxed with its cell in r²SCAN (our DFT code). The gap with vibrations is from one snapshot, so its difference from the gap at rest is noisy. A gap is at Γ. It passes over one filled level for every 20 anions, and up to as many empty ones that are spread over fewer than ten atoms. The optical permittivity is from r²SCAN in VASP.", "check_against_measurements": {"summary": "This method failed its check, against internal photoemission from one group on 12 channels and photoemission from seven groups on silicon. Between channels, a change in the insulator's conduction edge over the channel's valence edge was 0.68 eV off (root mean square), where 0.5 was allowed and predicting no change gives 0.70. A change of insulator was 0.69 eV off for electrons, against 0.64, and 0.87 for holes, against 0.92. Without silica, both were about twice as far off as predicting no change. Against internal photoemission, the conduction edges of insulators other than silica lay 0.5 eV too low on silicon, on average, and 0.5 eV too high on germanium. Barriers for holes were 0.7 eV too high on average, and Al₂O₃'s and HfO₂'s on silicon 0.9 to 2.3 eV too high. Nine of the alloy channels weren't compared, SiGe among them. The channel's gap, which the barrier for electrons subtracts, is unchecked, as are the density, the permittivity and the bonds.", "properties": {}}, "caveats": ["By our own rule, a cell is partly crystallised if its cations' strongest Bragg peak is over half a perfect crystal's. Glassy ones have 0.15 to 0.4 of it, and some lie between.", "The hybrid's gaps of these glasses can miss those of real films by about 2 eV either way. Silica's is 9.9 eV against a measured 8.9 (Afanas'ev and Stesmans, 2000)."], "quench_ps": 14.1, "partly_crystallised": false, "density_g_cm3": 7.13, "optical_permittivity_zz": 3.531, "gap_ev": {"r2scan": 4.697, "hse06": 5.834, "dielectric_dependent_pbe0": 6.927, "dielectric_dependent_pbe0_with_vibrations": 6.512}, "cations": {"B": {"anions_around": 3.083, "median_bond_angstrom": 1.386}, "Hf": {"anions_around": 6.321, "median_bond_angstrom": 2.119}}, "largest_force_left_ev_angstrom": 0.047, "structure_from_learned_potential": {"lattice_angstrom": [[11.38, 0.0, 0.0], [0.0, 11.38, 0.0], [0.0, 0.0, 11.38]], "sites_fractional": [["O", 0.3139, 0.5505, 0.3148], ["O", 0.3039, 0.0929, 0.474], ["O", 0.1163, 0.7247, 0.5793], ["O", 0.7593, 0.3803, 0.6443], ["Hf", 0.0759, 0.7062, 0.9842], ["Hf", 0.7844, 0.4759, 0.4107], ["B", 0.281, 0.204, 0.5221], ["Hf", 0.772, 0.4933, 0.1206], ["O", 0.899, 0.3387, 0.4493], ["O", 0.4141, 0.4961, 0.5637], ["O", 0.2945, 0.7397, 0.7238], ["Hf", 0.8332, 0.9946, 0.6901], ["O", 0.9611, 0.0799, 0.3203], ["O", 0.1316, 0.865, 0.9166], ["O", 0.4861, 0.4195, 0.3086], ["Hf", 0.6021, 0.9725, 0.858], ["B", 0.4049, 0.7573, 0.7684], ["O", 0.9615, 0.2784, 0.2306], ["O", 0.8939, 0.4008, 0.0327], ["B", 0.0598, 0.0668, 0.2372], ["O", 0.15, 0.5084, 0.5063], ["Hf", 0.8569, 0.9241, 0.3545], ["O", 0.4451, 0.8668, 0.796], ["Hf", 0.5539, 0.3055, 0.1909], ["O", 0.9065, 0.6432, 0.9052], ["O", 0.7476, 0.3629, 0.8555], ["Hf", 0.0463, 0.4042, 0.132], ["O", 0.2513, 0.1995, 0.8794], ["O", 0.2597, 0.9806, 0.7816], ["O", 0.4064, 0.0001, 0.6281], ["O", 0.6259, 0.5029, 0.4744], ["O", 0.2256, 0.3771, 0.1591], ["O", 0.802, 0.9386, 0.8584], ["Hf", 0.2591, 0.5912, 0.6158], ["O", 0.4906, 0.3439, 0.775], ["O", 0.2906, 0.4266, 0.9434], ["O", 0.0187, 0.0809, 0.9172], ["O", 0.9532, 0.5545, 0.199], ["O", 0.8455, 0.1695, 0.0472], ["Hf", 0.6179, 0.9726, 0.2153], ["Hf", 0.5945, 0.2886, 0.9103], ["Hf", 0.6147, 0.0836, 0.5173], ["O", 0.8096, 0.9938, 0.1788], ["Hf", 0.7606, 0.7598, 0.9561], ["O", 0.7284, 0.0567, 0.3657], ["O", 0.5108, 0.0263, 0.368], ["O", 0.0454, 0.0103, 0.1355], ["O", 0.0841, 0.7168, 0.1624], ["Hf", 0.8146, 0.1765, 0.2249], ["O", 0.9845, 0.8968, 0.6773], ["Hf", 0.0564, 0.2484, 0.3873], ["Hf", 0.1849, 0.0351, 0.9396], ["Hf", 0.9354, 0.7447, 0.5524], ["O", 0.6317, 0.5475, 0.7234], ["O", 0.732, 0.5942, 0.2762], ["O", 0.3868, 0.2294, 0.2351], ["O", 0.6357, 0.1512, 0.1814], ["Hf", 0.311, 0.3315, 0.7774], ["B", 0.0373, 0.6372, 0.2324], ["O", 0.6597, 0.7409, 0.8119], ["Hf", 0.3499, 0.0444, 0.2633], ["Hf", 0.1892, 0.7964, 0.4182], ["O", 0.6521, 0.1318, 0.9053], ["B", 0.6734, 0.7017, 0.2929], ["O", 0.7042, 0.6291, 0.0471], ["O", 0.2361, 0.2827, 0.4406], ["O", 0.2511, 0.6437, 0.9575], ["Hf", 0.8993, 0.99, 0.0197], ["O", 0.0077, 0.8396, 0.3984], ["O", 0.9289, 0.3707, 0.7611], ["O", 0.0857, 0.2779, 0.01], ["Hf", 0.1458, 0.8443, 0.7264], ["B", 0.1144, 0.5207, 0.3967], ["O", 0.9153, 0.8184, 0.032], ["O", 0.0448, 0.187, 0.5475], ["B", 0.3872, 0.9854, 0.7582], ["O", 0.0696, 0.6868, 0.7955], ["O", 0.65, 0.9917, 0.679], ["O", 0.2617, 0.9031, 0.3102], ["O", 0.6386, 0.392, 0.0585], ["Hf", 0.3084, 0.3799, 0.3103], ["B", 0.3121, 0.9999, 0.5556], ["Hf", 0.2876, 0.26, 0.0458], ["B", 0.2241, 0.529, 0.9651], ["B", 0.8076, 0.387, 0.7567], ["Hf", 0.5708, 0.4143, 0.6197], ["O", 0.6533, 0.895, 0.0232], ["O", 0.5582, 0.701, 0.3206], ["O", 0.816, 0.8804, 0.5225], ["O", 0.7906, 0.1239, 0.5631], ["B", 0.9506, 0.6584, 0.7942], ["O", 0.8856, 0.6605, 0.6968], ["O", 0.0899, 0.6299, 0.3462], ["Hf", 0.4569, 0.5857, 0.4047], ["O", 0.4594, 0.9676, 0.1559], ["O", 0.2245, 0.4672, 0.7271], ["O", 0.5717, 0.2456, 0.5443], ["O", 0.1055, 0.5183, 0.0031], ["O", 0.3001, 0.2333, 0.6328], ["B", 0.5932, 0.6488, 0.7693], ["O", 0.1024, 0.4217, 0.3267], ["O", 0.4711, 0.6591, 0.7705], ["O", 0.8753, 0.6085, 0.4638], ["O", 0.3329, 0.6999, 0.4781], ["Hf", 0.8998, 0.2517, 0.6119], ["O", 0.4522, 0.0639, 0.8266], ["O", 0.2719, 0.0851, 0.083], ["Hf", 0.9363, 0.2548, 0.9189], ["O", 0.1539, 0.1281, 0.2802], ["O", 0.8858, 0.1512, 0.7627], ["O", 0.7275, 0.8118, 0.2829], ["O", 0.2237, 0.9181, 0.5568], ["O", 0.7344, 0.3559, 0.2599], ["O", 0.4624, 0.2738, 0.0301]]}, "structure_after_r2scan": {"lattice_angstrom": [[11.398, 0.148, -0.185], [0.148, 11.212, -0.126], [-0.185, -0.126, 11.509]], "sites_fractional": [["O", 0.3115, 0.5522, 0.3205], ["O", 0.3054, 0.0872, 0.4758], ["O", 0.1159, 0.7231, 0.5789], ["O", 0.7606, 0.3769, 0.6454], ["Hf", 0.0725, 0.7061, 0.9837], ["Hf", 0.7794, 0.474, 0.4112], ["B", 0.2856, 0.2018, 0.5218], ["Hf", 0.7716, 0.4965, 0.1233], ["O", 0.8974, 0.3349, 0.4495], ["O", 0.4166, 0.4947, 0.5604], ["O", 0.2923, 0.7365, 0.7276], ["Hf", 0.8319, 0.9948, 0.6919], ["O", 0.9657, 0.0816, 0.3194], ["O", 0.1278, 0.8642, 0.9173], ["O", 0.4875, 0.4219, 0.3073], ["Hf", 0.6012, 0.9707, 0.8496], ["B", 0.4028, 0.7541, 0.7732], ["O", 0.9626, 0.2812, 0.23], ["O", 0.8922, 0.4037, 0.0342], ["B", 0.0619, 0.0659, 0.2374], ["O", 0.1487, 0.5058, 0.5047], ["Hf", 0.8569, 0.9282, 0.3522], ["O", 0.4422, 0.8647, 0.8013], ["Hf", 0.5532, 0.3084, 0.1857], ["O", 0.9047, 0.6439, 0.8955], ["O", 0.7498, 0.3563, 0.8535], ["Hf", 0.047, 0.4049, 0.1333], ["O", 0.2464, 0.1967, 0.8812], ["O", 0.2549, 0.978, 0.7879], ["O", 0.3957, 0.9936, 0.6371], ["O", 0.6264, 0.5056, 0.4809], ["O", 0.2284, 0.3819, 0.1594], ["O", 0.8029, 0.9362, 0.8567], ["Hf", 0.2606, 0.5872, 0.6146], ["O", 0.4932, 0.3445, 0.7734], ["O", 0.2866, 0.4226, 0.9438], ["O", 0.0115, 0.0791, 0.9207], ["O", 0.9511, 0.5606, 0.1978], ["O", 0.8431, 0.1717, 0.0483], ["Hf", 0.6193, 0.9728, 0.2046], ["Hf", 0.5968, 0.2912, 0.9106], ["Hf", 0.6249, 0.0836, 0.5088], ["O", 0.813, 0.9929, 0.1785], ["Hf", 0.7623, 0.7585, 0.9527], ["O", 0.7341, 0.068, 0.3611], ["O", 0.5166, 0.0282, 0.3632], ["O", 0.0458, 0.0089, 0.1355], ["O", 0.0859, 0.7166, 0.1629], ["Hf", 0.8167, 0.1803, 0.2245], ["O", 0.9815, 0.8966, 0.6748], ["Hf", 0.0597, 0.2495, 0.3891], ["Hf", 0.1803, 0.0356, 0.9427], ["Hf", 0.9353, 0.7447, 0.5471], ["O", 0.6377, 0.547, 0.7294], ["O", 0.7254, 0.5953, 0.2775], ["O", 0.3906, 0.228, 0.2301], ["O", 0.6362, 0.1521, 0.1751], ["Hf", 0.3151, 0.3234, 0.7812], ["B", 0.037, 0.6414, 0.2322], ["O", 0.6546, 0.7485, 0.8096], ["Hf", 0.3523, 0.0391, 0.2638], ["Hf", 0.189, 0.799, 0.4204], ["O", 0.6538, 0.1313, 0.8995], ["B", 0.6685, 0.7063, 0.2975], ["O", 0.7065, 0.6317, 0.0436], ["O", 0.2437, 0.2822, 0.4396], ["O", 0.2478, 0.6418, 0.9603], ["Hf", 0.8966, 0.9908, 0.0206], ["O", 0.0071, 0.8424, 0.3992], ["O", 0.9302, 0.3718, 0.7656], ["O", 0.0846, 0.2748, 0.0144], ["Hf", 0.1427, 0.8428, 0.7288], ["B", 0.1138, 0.5216, 0.3954], ["O", 0.9146, 0.8157, 0.0334], ["O", 0.0541, 0.1918, 0.5483], ["B", 0.3805, 0.9841, 0.7628], ["O", 0.0676, 0.6853, 0.7941], ["O", 0.6495, 0.9947, 0.673], ["O", 0.2672, 0.899, 0.3156], ["O", 0.6389, 0.3947, 0.0589], ["Hf", 0.3116, 0.379, 0.3112], ["B", 0.3054, 0.9972, 0.5601], ["Hf", 0.2888, 0.2596, 0.0471], ["B", 0.2205, 0.5266, 0.9669], ["B", 0.8087, 0.3847, 0.758], ["Hf", 0.572, 0.414, 0.6218], ["O", 0.6567, 0.9012, 0.0193], ["O", 0.5573, 0.7078, 0.3335], ["O", 0.8119, 0.881, 0.5145], ["O", 0.7985, 0.1218, 0.562], ["B", 0.9492, 0.6599, 0.7872], ["O", 0.8837, 0.6664, 0.6892], ["O", 0.0896, 0.6325, 0.3466], ["Hf", 0.4572, 0.5894, 0.4088], ["O", 0.4575, 0.9575, 0.1555], ["O", 0.2344, 0.4636, 0.7245], ["O", 0.5746, 0.2461, 0.5399], ["O", 0.1031, 0.5177, 0.0044], ["O", 0.3038, 0.2313, 0.6327], ["B", 0.5929, 0.6496, 0.7719], ["O", 0.1031, 0.4213, 0.3244], ["O", 0.4709, 0.6539, 0.7756], ["O", 0.8771, 0.6049, 0.4589], ["O", 0.3331, 0.702, 0.4858], ["Hf", 0.9063, 0.2514, 0.6122], ["O", 0.4486, 0.0658, 0.8283], ["O", 0.2713, 0.0835, 0.0844], ["Hf", 0.9324, 0.2545, 0.9211], ["O", 0.157, 0.1262, 0.2814], ["O", 0.8883, 0.1518, 0.7605], ["O", 0.7222, 0.8153, 0.2799], ["O", 0.2131, 0.9215, 0.5588], ["O", 0.7337, 0.3566, 0.26], ["O", 0.4624, 0.2758, 0.025]]}, "run_times": ["r²SCAN and HSE06 on the channel's crystal in our DFT code (8 atoms): 15 s on 16 vCPUs (AMD EPYC).", "melt, quench and vibrations of the glass with PET-MAD, 6 runs (114 atoms): 2,538 to 2,713 s each on 4 vCPUs (AMD EPYC).", "r²SCAN relaxation of the glass in our DFT code, 6 runs (114 atoms): 170 to 969 s each on 16 vCPUs (AMD EPYC, Intel Xeon).", "levels of the glass in our DFT code, once with HSE06 and twice with dielectric-dependent PBE0, 6 runs (114 atoms): 505 to 909 s each on 16 vCPUs (AMD EPYC, Intel Xeon).", "melt and quench of the insulator on the channel with PET-MAD, 10 runs (214 atoms): 488 to 1,560 s each on 16 vCPUs (AMD EPYC, Intel Xeon).", "r²SCAN relaxation of the stack in our DFT code, 10 runs (214 atoms): 179 to 693 s each on 16 vCPUs (AMD EPYC, Intel Xeon)."]}